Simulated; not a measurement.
{"formula": "Hf3Zr6O", "space_group": "Cmc2_1", "property": "plasma frequency and Fermi velocity", "method": {"name": "r²SCAN", "program": "The DFT code and BoltzTraP2 26.3.1", "known_error": "In our tests on 28 metals, its plasma frequencies missed the measured ones by 13% in the median and were mostly too high, most of all in the magnets Fe and FeSn, at 1.7 and 2.6 times the measured."}, "notes": ["BoltzTraP2 interpolated the bands from 580 irreducible k-points. The sums over the Fermi surface are at 300 K, without spin–orbit coupling. The plasma frequency is Drude's, unscreened. All electrons are taken to have one mean free path λ, which isn't calculated. Correlations that make electrons heavier are left out."], "structure": {"cell": {"a": 9.704, "b": 16.886, "c": 5.141}, "sites": [["Hf", "4a", 0, 0.1111, 0], ["Hf", "8b", 0.1661, 0.3877, 0.501], ["Zr", "4a", 0, 0.2226, 0.5023], ["Zr", "4a", 0, 0.4443, 0.9956], ["Zr", "8b", 0.1658, 0.0548, 0.4995], ["Zr", "8b", 0.1652, 0.2776, 0.9982], ["O", "4a", 0, 0.3345, 0.2537]], "relaxed_in": "r²SCAN", "starting_structure": "a calculated one from the Alexandria database"}, "values": {"plasma_frequency_eV": 2.69, "rms_fermi_velocity_1e5_m_per_s": 3.34, "resistivity_times_mean_free_path_1e-16_ohm_m2": 23.7, "lowest_plasma_frequency_eV": 1.96, "highest_plasma_frequency_eV": 3.69, "resistivity_times_mean_free_path_along_best_axis_1e-16_ohm_m2": 12.5, "resistivity_times_mean_free_path_along_worst_axis_1e-16_ohm_m2": 44.5}, "ground_state": {"method": "r²SCAN", "program": "dft", "energy_above_hull_meV_per_atom": 27, "magnetic_order": "none"}, "notes_on_the_results": {"notes": ["The plasma frequency is 3.69 eV along c, 2.05 along a and 1.96 along b, with a root mean square of 2.69. On their own k-mesh, these sums have 0.52 states per eV and atom at the Fermi level.", "The resistivity times λ is 12.5 × 10⁻¹⁶ Ω m² along c, 41.8 along a and 44.5 along b, with a harmonic mean of 23.7."]}, "run_times": {"this_property": ["r²SCAN single point with band energies, 7 runs (20 atoms, 120 k-points): from 33 s (bands at 42 k-points) to 3.0 min (bands at 320 k-points) on 16 vCPUs (AMD EPYC), summing to 14 min.", "BoltzTraP2, band interpolation and Boltzmann transport, 4 runs (20 atoms, 13 bands): from 3 s (42 irreducible k-points) to 5 s (580 irreducible k-points) on 4 vCPUs (Intel Xeon), summing to 14 s.", "Together these used 3.7 vCPU-hours."]}}